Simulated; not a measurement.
{"case": "In in place of Si at the interface of NiSi₂(110) on Si(110)", "method": "The results below are calculated by density functional theory, and not measured. Each follows the name of its functional. The learned potential PET-MAD relaxed 172 starting structures. From its lowest and displacements of the best, r²SCAN in our DFT code (PAW, 500 eV, Gaussian smearing of 0.1 eV) relaxed 21 to 0.02 eV/Å on a shifted 3×3 k-mesh, and gave the listed sites' values on 6×5. The slab has a dipole correction. Its two ends are held, at the distance that PET-MAD's relaxation or else the clean cell gave, unless r²SCAN's stress across it was over 0.3 GPa and so reset that. HSE06, also in our DFT code, ran on the whole cell at r²SCAN's structures. Its value is its difference from r²SCAN on 4×3, added to r²SCAN's. Taking that on 3×3 instead moves the energies and shifts that are given by up to 0.02 eV. For 2 of HSE06's sites our DFT code warned that a state with a gap or unpaired electrons might lie lower, which wasn't pursued. Band edges are the bulk crystal's in the same functional, placed in the cell by the potential at its atoms. For the lower density, only each region's lowest site, and any undistorted rival of a distorted one, were relaxed again by r²SCAN in a wider cell, with spin where they had it and values on 3×3. The meshes leave a change of under about 0.03 eV between the densities unresolved. A site has spin only where a moment is given. Nothing has spin–orbit coupling.", "check_against_measurements": "This method failed its check against measurements: r²SCAN missed 14 segregation and partition energies at silicides and germanides by 0.46 eV (root mean square), against 0.28 eV for guessing zero, though nearly all of those rest on one study each and about half weren't at equilibrium. Its shifts at the lowest site missed 22 measured changes in the effective barrier, mostly at unknown densities of dopant, by 0.26 eV, against 0.29 eV for guessing no change, and had the right sign for only 11 of the 15 that were 0.1 eV or more. No measurement tested the segregation energy from the semiconductor's interior, which site is lowest, the barriers themselves, or any value in HSE06 or at the lower density.", "numerical_checks": "In 24 cases at contacts, r²SCAN single points in VASP came within 0.08 eV of our DFT code's for one segregation energy each and any shift, and a finer k-mesh moved those by up to 0.04 eV. A longer search found no lower site for that energy but for a form of Se in Si that only a dense sheet can take. A slab thinner by a fifth moved four dopants' energies at one contact by up to 0.07 eV from the semiconductor's interior and 0.13 eV from the metal's.", "limits": "This is one ordered interface at 0 K, with one dopant atom in each cell. It has no steps, dislocations, vacancies, clusters or second phases, which can dominate a real sample, and nothing tests whether so much of the dopant would dissolve.", "interface": "Calculated figures here are r²SCAN's, unless another method is named. NiSi₂ (fluorite type, space group Fm-3m, with a = 5.39 Å before straining) is laid with its (110) face on Si(110), and its [0 0 1] direction along the semiconductor's [0 0 1]. The semiconductor has r²SCAN's own lattice, and the contact is strained to fit it, by +1.1% both along that direction and across it. That leaves it under a mean tension of 2.0 GPa, which a relaxed film lacks. That stress lowers a dopant's energy inside the contact by about 0.06 eV for each 5 Å³ that it adds, and does the opposite for one that shrinks the crystal. The Si ends in a plane of 6 Si. The next plane has 6 Si and 3 Ni, and the one over it 6 Si and 3 Ni. The bonds from the semiconductor to the contact, up to 1.2 times the sum of the covalent radii, are 6 Si–Si of 2.37 to 2.61 Å and 3 Si–Ni of 2.37 Å. The slab has 29 Å of the semiconductor under 15 Å of the contact. The contact's far face is held on the strained crystal's sites, and is bare. Hydrogen closes every bond of the semiconductor's far face. The learned potential PET-MAD searched over where each crystal ends and how the two lie, with single atoms of Ni and Si added or removed, and r²SCAN relaxed 10 of its lowest structures. The lowest of those was taken. Short anneals with that potential then found no lower arrangement of the same atoms. The search may have missed a lower structure, and kept only abrupt ones, so any mixing or further reaction of the two crystals is left out. The structure wasn't compared with a measured one.", "definitions": "The segregation energy is that of the cell with In on the lowest site found at the interface, less that with it on the lowest found in one side's interior, both in place of Si. It is negative where the dopant prefers the interface, which reaches from about 5.1 Å under the boundary to 3.8 Å over it. The boundary is the height at which Si, below, meets NiSi₂. The energies in sites count from that lowest site at the interface. Every cell is neutral and has one dopant, so in an interior too the dopants form a sheet. Its carriers can pass to the other side, 1 to 2 nm away, so that reference isn't a bulk crystal's at a set Fermi level. The shift is the doped cell's barrier for electrons less the clean cell's, from the electrostatic potential at the deep atoms of each side, so that it includes any band bending in the first 1 to 2 nm. The barrier for holes changes by as much the other way. A barrier lies between the Fermi level and a band edge of bulk Si, and is negative where the Fermi level is in that band. In was also tried in place of Ni or as an interstitial, with DFT only where the potential put that near the lowest. Sites that replace different atoms are compared at the chemical potentials that the crystals Si and NiSi₂ set.", "warnings": ["Some of these results are doubtful; see the notes after them."], "dopant_density_in_1e14_per_cm2": 1.59, "segregation_energy_eV": {"from the interior of Si": {"r2SCAN": -1.03, "HSE06": -1.29}, "from the interior of NiSi₂": {"r2SCAN": -0.31, "HSE06": -0.24}}, "electron_barrier_shift_eV": {"r2SCAN": 0.05, "HSE06": 0.05}, "lowest_site_at_the_interface": {"relaxed_in": "r2SCAN", "place": "the first atomic layer of NiSi₂", "sort": "in place of Si", "height_over_the_boundary_A": 0.6, "neighbours": "5 Si at 2.55 to 2.92 Å and 3 Ni at 2.56 to 2.69 Å", "replaces_atom": 91}, "partition_energy_eV": {"inside NiSi₂ less inside Si": {"r2SCAN": -0.73, "HSE06": -1.06}}, "barriers_eV": {"r2SCAN": {"clean": {"for electrons": 0.33, "for holes": 0.45}, "doped": {"for electrons": 0.38, "for holes": 0.4}}, "HSE06": {"clean": {"for electrons": 0.46, "for holes": 0.69}, "doped": {"for electrons": 0.51, "for holes": 0.64}}}, "at_a_lower_density_in_r2SCAN": {"dopant_density_in_1e14_per_cm2": 0.8, "segregation_energy_eV": {"from the interior of Si": -1.06, "from the interior of NiSi₂": -0.24}, "electron_barrier_shift_eV": 0.02, "neighbours_at_the_interface": "5 Si at 2.54 to 2.90 Å and 3 Ni at 2.56 to 2.67 Å"}, "sites": [{"relaxed_in": "r2SCAN", "place": "the interior of Si", "sort": "in place of Si", "height_over_the_boundary_A": -16.4, "neighbours": "4 Si at 2.53 to 2.56 Å", "replaces_atom": 45, "counts_as_the_interface": false, "energy_eV": {"r2SCAN": 1.03, "HSE06": 1.29}, "raises_the_upper_ends_levels_against_the_lowers_by_eV": {"r2SCAN": -0.5}}, {"relaxed_in": "r2SCAN", "place": "the fifth atomic layer of Si", "sort": "in place of Si", "height_over_the_boundary_A": -8.7, "neighbours": "4 Si at 2.52 to 2.55 Å", "replaces_atom": 54, "counts_as_the_interface": false, "energy_eV": {"r2SCAN": 0.93}, "raises_the_upper_ends_levels_against_the_lowers_by_eV": {"r2SCAN": -0.45}}, {"relaxed_in": "r2SCAN", "place": "the third atomic layer of Si", "sort": "in place of Si", "height_over_the_boundary_A": -4.8, "neighbours": "4 Si at 2.53 to 2.55 Å", "replaces_atom": 86, "counts_as_the_interface": true, "energy_eV": {"r2SCAN": 0.76, "HSE06": 0.91}, "electron_barrier_shift_eV": {"r2SCAN": 0.4, "HSE06": 0.57}}, {"relaxed_in": "r2SCAN", "place": "the first atomic layer of Si", "sort": "in place of Si", "height_over_the_boundary_A": -1.2, "neighbours": "5 Si at 2.49 to 2.75 Å", "replaces_atom": 89, "counts_as_the_interface": true, "energy_eV": {"r2SCAN": 0.27}, "electron_barrier_shift_eV": {"r2SCAN": 0.04}}, {"relaxed_in": "r2SCAN", "place": "the first atomic layer of Si", "sort": "in place of Si", "height_over_the_boundary_A": -1.0, "neighbours": "5 Si at 2.52 to 2.83 Å and 1 Ni at 2.63 Å", "replaces_atom": 90, "counts_as_the_interface": true, "energy_eV": {"r2SCAN": 0.02, "HSE06": 0.05}, "electron_barrier_shift_eV": {"r2SCAN": 0.04, "HSE06": 0.04}}, {"relaxed_in": "r2SCAN", "place": "the first atomic layer of NiSi₂", "sort": "in place of Si", "height_over_the_boundary_A": 0.6, "neighbours": "5 Si at 2.55 to 2.92 Å and 3 Ni at 2.56 to 2.69 Å", "replaces_atom": 91, "counts_as_the_interface": true, "energy_eV": {"r2SCAN": 0.0, "HSE06": 0.0}, "electron_barrier_shift_eV": {"r2SCAN": 0.05, "HSE06": 0.05}}, {"relaxed_in": "r2SCAN", "place": "the second atomic layer of NiSi₂", "sort": "in place of Si", "height_over_the_boundary_A": 2.8, "neighbours": "4 Ni at 2.46 to 2.55 Å and 6 Si at 2.75 to 2.80 Å", "replaces_atom": 95, "counts_as_the_interface": true, "energy_eV": {"r2SCAN": 0.38}, "electron_barrier_shift_eV": {"r2SCAN": 0.03}}, {"relaxed_in": "r2SCAN", "place": "the interior of NiSi₂", "sort": "in place of Si", "height_over_the_boundary_A": 8.5, "neighbours": "4 Ni at 2.49 to 2.51 Å and 6 Si at 2.74 to 2.78 Å", "replaces_atom": 135, "counts_as_the_interface": false, "energy_eV": {"r2SCAN": 0.31, "HSE06": 0.24}}], "change_in_an_electrons_potential_energy": {"about": "In r²SCAN, with the dopant on that lowest site: the median over the other atoms in slices of 4 Å, against the deep atoms of Si.", "height_over_the_boundary_A": [-29, -25, -21, -17, -14, -10, -6, -2, 2, 6, 9, 13, 16], "eV": [0.0, 0.0, 0.0, 0.0, 0.0, 0.0, 0.0, 0.03, 0.01, -0.04, -0.05, -0.05, -0.05]}, "structures": {"about": "Cartesian positions in Å, both relaxed in r²SCAN. The doped one has the lowest site at the interface, and began from PET-MAD's relaxed structure. Atoms count from 1.", "cell": [[3.8496, 5.4442, 0.0], [-7.6993, 5.4442, 0.0], [0.0, 0.0, 60.1069]], "boundary_z": 37.58, "held_atoms": [1, 2, 3, 4, 13, 14, 15, 16, 25, 26, 27, 28, 37, 38, 39, 40, 41, 42, 142, 143, 144, 145, 146, 147, 160, 161, 162, 163, 164, 165, 178, 179, 180, 181, 182, 183], "clean": ["Si -1.930 8.170 7.656", "Si -3.856 4.066 7.655", "Si -3.855 5.438 9.564", "Si -1.930 6.798 9.565", "Si -1.926 8.160 11.488", "Si -3.850 4.078 11.488", "Si -3.847 5.438 13.412", "Si -1.922 6.801 13.412", "Si -1.918 8.161 15.338", "Si -3.843 4.079 15.338", "Si -3.839 5.440 17.263", "Si -1.914 6.802 17.264", "Si 1.919 2.726 7.656", "Si -3.855 9.510 7.656", "Si 3.844 5.438 9.565", "Si -5.780 6.798 9.564", "Si 1.924 2.716 11.488", "Si -3.850 9.522 11.488", "Si 3.852 5.438 13.412", "Si -5.771 6.801 13.412", "Si 1.932 2.717 15.338", "Si -3.843 9.523 15.338", "Si 3.860 5.440 17.263", "Si -5.764 6.802 17.264", "Si -1.930 2.726 7.655", "Si -0.006 4.066 7.656", "Si -0.006 5.438 9.565", "Si 1.919 6.797 9.564", "Si -1.926 2.715 11.487", "Si -0.001 4.077 11.488", "Si 0.003 5.438 13.412", "Si 1.928 6.801 13.412", "Si -1.918 2.717 15.337", "Si 0.007 4.079 15.338", "Si 0.011 5.440 17.263", "Si 1.936 6.802 17.263", "H -1.930 7.302 6.440", "H -3.857 4.933 6.439", "H -5.780 7.303 6.439", "H -3.855 10.377 6.439", "H -1.929 1.858 6.439", "H -0.006 4.934 6.439", "Si -1.910 8.162 19.189", "Si -3.835 4.080 19.189", "Si -3.831 5.441 21.114", "Si -1.906 6.803 21.115", "Si -1.902 8.164 23.040", "Si -3.827 4.082 23.039", "Si -3.823 5.442 24.963", "Si -1.898 6.805 24.966", "Si -1.895 8.165 26.892", "Si -3.819 4.083 26.888", "Si -3.815 5.444 28.812", "Si -1.890 6.806 28.819", "Si -1.886 8.167 30.746", "Si -3.811 4.084 30.735", "Si 1.939 2.718 19.189", "Si -3.835 9.525 19.189", "Si 3.868 5.441 21.114", "Si -5.756 6.803 21.115", "Si 1.947 2.720 23.040", "Si -3.827 9.526 23.039", "Si 3.876 5.442 24.964", "Si -5.748 6.805 24.966", "Si 1.955 2.721 26.892", "Si -3.819 9.527 26.888", "Si 3.884 5.444 28.812", "Si -5.740 6.806 28.819", "Si 1.963 2.723 30.746", "Si -3.811 9.528 30.735", "Si -1.910 2.718 19.189", "Si 0.015 4.080 19.189", "Si 0.019 5.441 21.114", "Si 1.944 6.803 21.115", "Si -1.902 2.720 23.040", "Si 0.023 4.082 23.039", "Si 0.026 5.442 24.964", "Si 1.951 6.805 24.966", "Si -1.895 2.721 26.892", "Si 0.030 4.083 26.888", "Si 0.034 5.444 28.812", "Si 1.959 6.806 28.819", "Si -1.886 2.723 30.746", "Si 0.039 4.084 30.735", "Si -3.807 5.452 32.651", "Si -1.882 6.806 32.673", "Si -1.878 8.170 34.596", "Si -3.802 4.075 34.555", "Si -3.806 5.462 36.470", "Si -1.880 6.888 36.571", "Si -3.816 4.119 38.434", "Ni -1.894 8.180 38.553", "Si -3.820 6.965 38.587", "Ni -3.821 5.501 40.384", "Si -5.748 4.171 40.319", "Si -5.744 6.857 40.415", "Ni -1.900 8.260 42.276", "Si -3.824 6.905 42.245", "Si -3.822 9.593 42.256", "Si 3.893 5.452 32.651", "Si -5.732 6.806 32.673", "Si 1.972 2.726 34.596", "Si -3.802 9.519 34.555", "Si 0.044 0.018 36.470", "Si -5.730 6.888 36.571", "Si -3.816 9.563 38.434", "Ni 1.956 2.736 38.553", "Si 0.030 1.521 38.587", "Ni 0.028 0.057 40.383", "Si 1.951 4.171 40.319", "Si -1.894 1.413 40.415", "Ni 1.950 2.816 42.276", "Si 0.026 1.461 42.245", "Si 0.027 4.149 42.256", "Si 0.043 5.452 32.651", "Si 1.968 6.806 32.673", "Si -1.878 2.726 34.596", "Si 0.047 4.075 34.555", "Si 0.044 5.462 36.470", "Si -1.880 1.443 36.571", "Si 0.034 4.119 38.434", "Ni -1.894 2.736 38.553", "Si 0.030 6.965 38.587", "Ni 0.028 5.501 40.384", "Si -1.898 4.171 40.319", "Si -1.894 6.857 40.415", "Ni -1.900 2.816 42.276", "Si 0.026 6.905 42.245", "Si -3.822 4.149 42.256", "Ni 0.026 5.546 44.134", "Si -1.899 4.193 44.146", "Si -1.896 6.887 44.160", "Ni -1.894 2.823 46.050", "Si 0.030 6.910 46.032", "Si -3.815 4.171 46.030", "Ni 0.039 5.539 47.912", "Si -1.888 4.186 47.941", "Si -1.884 6.889 47.935", "Ni -1.880 2.807 49.835", "Si 0.043 6.892 49.826", "Si -3.804 4.172 49.820", "Ni 0.048 5.527 51.719", "Si -1.877 4.179 51.719", "Si -1.877 6.875 51.719", "Ni -1.876 2.805 53.607", "Si 0.049 6.901 53.607", "Si -3.801 4.153 53.607", "Ni 0.026 0.102 44.134", "Si 1.950 4.193 44.146", "Si -1.896 1.443 44.160", "Ni 1.956 2.823 46.050", "Si 0.030 1.466 46.032", "Si 0.034 4.171 46.030", "Ni 0.039 0.095 47.912", "Si 1.962 4.186 47.941", "Si -1.884 1.445 47.935", "Ni 1.969 2.807 49.835", "Si 0.043 1.447 49.826", "Si 0.045 4.173 49.820", "Ni 0.048 0.083 51.719", "Si 1.972 4.179 51.719", "Si -1.877 1.431 51.719", "Ni 1.974 2.805 53.607", "Si 0.049 1.457 53.607", "Si 0.049 4.153 53.607", "Ni -3.823 5.546 44.134", "Si -5.749 4.193 44.146", "Si -5.745 6.887 44.160", "Ni -1.894 8.267 46.050", "Si -3.820 6.910 46.032", "Si -3.815 9.616 46.030", "Ni -3.811 5.539 47.912", "Si -5.737 4.186 47.941", "Si -5.733 6.889 47.935", "Ni -1.880 8.252 49.835", "Si -3.806 6.892 49.826", "Si -3.804 9.617 49.820", "Ni -3.802 5.527 51.719", "Si -5.727 4.179 51.719", "Si -5.727 6.875 51.719", "Ni -1.876 8.249 53.607", "Si -3.801 6.901 53.607", "Si -3.801 9.598 53.607"], "doped": ["Si -1.930 8.170 7.552", "Si -3.856 4.066 7.551", "Si -3.855 5.438 9.460", "Si -1.930 6.798 9.461", "Si -1.926 8.168 11.381", "Si -3.851 4.085 11.385", "Si -3.848 5.456 13.304", "Si -1.923 6.817 13.308", "Si -1.920 8.187 15.229", "Si -3.844 4.104 15.231", "Si -3.841 5.474 17.152", "Si -1.916 6.836 17.157", "Si 1.919 2.726 7.551", "Si -3.855 9.510 7.552", "Si 3.844 5.438 9.460", "Si -5.780 6.798 9.460", "Si 1.923 2.724 11.380", "Si -3.851 9.529 11.385", "Si 3.851 5.456 13.305", "Si -5.772 6.817 13.308", "Si 1.930 2.743 15.229", "Si -3.844 9.548 15.233", "Si 3.858 5.474 17.155", "Si -5.766 6.836 17.158", "Si -1.930 2.726 7.551", "Si -0.006 4.066 7.551", "Si -0.006 5.438 9.461", "Si 1.919 6.797 9.460", "Si -1.926 2.723 11.380", "Si -0.001 4.084 11.386", "Si 0.002 5.455 13.305", "Si 1.927 6.817 13.308", "Si -1.920 2.743 15.230", "Si 0.005 4.104 15.233", "Si 0.008 5.474 17.155", "Si 1.934 6.836 17.158", "H -1.930 7.302 6.335", "H -3.857 4.933 6.335", "H -5.780 7.303 6.335", "H -3.855 10.377 6.335", "H -1.929 1.858 6.335", "H -0.006 4.934 6.335", "Si -1.913 8.206 19.078", "Si -3.837 4.123 19.079", "Si -3.834 5.493 21.000", "Si -1.909 6.854 21.006", "Si -1.906 8.224 22.927", "Si -3.831 4.141 22.925", "Si -3.828 5.512 24.843", "Si -1.903 6.873 24.855", "Si -1.899 8.243 26.776", "Si -3.823 4.159 26.766", "Si -3.819 5.533 28.678", "Si -1.895 6.893 28.705", "Si -1.891 8.269 30.624", "Si -3.813 4.179 30.593", "Si 1.936 2.761 19.080", "Si -3.838 9.567 19.083", "Si 3.865 5.492 21.005", "Si -5.759 6.854 21.008", "Si 1.943 2.779 22.931", "Si -3.831 9.585 22.934", "Si 3.871 5.510 24.856", "Si -5.753 6.872 24.860", "Si 1.948 2.797 26.784", "Si -3.825 9.603 26.785", "Si 3.876 5.528 28.707", "Si -5.747 6.890 28.713", "Si 1.955 2.813 30.640", "Si -3.820 9.622 30.636", "Si -1.913 2.761 19.080", "Si 0.012 4.123 19.083", "Si 0.015 5.492 21.005", "Si 1.940 6.854 21.009", "Si -1.906 2.779 22.932", "Si 0.018 4.141 22.934", "Si 0.021 5.510 24.856", "Si 1.947 6.872 24.862", "Si -1.900 2.796 26.786", "Si 0.024 4.159 26.785", "Si 0.027 5.527 28.709", "Si 1.952 6.888 28.718", "Si -1.894 2.810 30.646", "Si 0.030 4.173 30.637", "Si -3.804 5.563 32.491", "Si -1.883 6.920 32.553", "Si -1.858 8.289 34.476", "Si -3.794 4.191 34.382", "Si -3.812 5.757 36.123", "Si -1.855 7.020 36.464", "In -3.809 4.174 38.123", "Ni -1.969 8.080 38.533", "Si -3.861 6.919 38.599", "Ni -3.837 5.505 40.458", "Si -5.740 4.103 40.315", "Si -5.738 6.850 40.399", "Ni -1.888 8.216 42.296", "Si -3.823 6.889 42.274", "Si -3.803 9.556 42.245", "Si 3.883 5.548 32.559", "Si -5.742 6.905 32.573", "Si 1.938 2.850 34.486", "Si -3.804 9.609 34.465", "Si 0.056 0.066 36.406", "Si -5.770 7.028 36.465", "Si -3.798 9.562 38.387", "Ni 1.965 2.744 38.509", "Si 0.083 1.462 38.587", "Ni 0.054 0.016 40.379", "Si 1.963 4.146 40.305", "Si -1.884 1.361 40.419", "Ni 1.953 2.803 42.273", "Si 0.038 1.430 42.240", "Si 0.018 4.113 42.254", "Si 0.026 5.553 32.551", "Si 1.955 6.902 32.586", "Si -1.889 2.804 34.531", "Si 0.015 4.186 34.464", "Si 0.026 5.520 36.423", "Si -1.876 1.482 36.516", "Si 0.021 4.105 38.392", "Ni -1.813 2.629 38.556", "Si 0.037 6.895 38.601", "Ni 0.031 5.454 40.388", "Si -1.899 4.117 40.320", "Si -1.900 6.815 40.415", "Ni -1.896 2.767 42.287", "Si 0.032 6.867 42.241", "Si -3.817 4.106 42.261", "Ni 0.025 5.513 44.137", "Si -1.897 4.160 44.145", "Si -1.895 6.853 44.172", "Ni -1.891 2.797 46.049", "Si 0.032 6.886 46.029", "Si -3.813 4.146 46.042", "Ni 0.039 5.522 47.911", "Si -1.887 4.170 47.938", "Si -1.883 6.872 47.940", "Ni -1.880 2.801 49.835", "Si 0.044 6.883 49.823", "Si -3.804 4.164 49.825", "Ni 0.048 5.527 51.719", "Si -1.877 4.179 51.719", "Si -1.877 6.875 51.719", "Ni -1.876 2.805 53.607", "Si 0.049 6.901 53.607", "Si -3.801 4.153 53.607", "Ni 0.040 0.071 44.126", "Si 1.955 4.174 44.141", "Si -1.892 1.405 44.164", "Ni 1.962 2.802 46.040", "Si 0.035 1.444 46.025", "Si 0.036 4.146 46.031", "Ni 0.042 0.080 47.908", "Si 1.964 4.172 47.935", "Si -1.883 1.427 47.937", "Ni 1.970 2.802 49.833", "Si 0.044 1.439 49.822", "Si 0.046 4.165 49.822", "Ni 0.048 0.083 51.719", "Si 1.972 4.179 51.719", "Si -1.877 1.431 51.719", "Ni 1.974 2.805 53.607", "Si 0.049 1.457 53.607", "Si 0.049 4.153 53.607", "Ni -3.818 5.511 44.153", "Si -5.738 4.162 44.149", "Si -5.735 6.862 44.152", "Ni -1.891 8.244 46.054", "Si -3.815 6.889 46.036", "Si -3.810 9.594 46.027", "Ni -3.809 5.524 47.917", "Si -5.735 4.172 47.941", "Si -5.731 6.875 47.934", "Ni -1.879 8.245 49.836", "Si -3.806 6.885 49.826", "Si -3.803 9.610 49.821", "Ni -3.802 5.527 51.719", "Si -5.727 4.179 51.719", "Si -5.727 6.875 51.719", "Ni -1.876 8.249 53.607", "Si -3.801 6.901 53.607", "Si -3.801 9.598 53.607"]}, "notes_on_the_results": {"warnings": ["On some of the other sites r²SCAN's Fermi level reaches a band edge, which limits their shifts."]}, "run_times": ["r²SCAN relaxation in our DFT code, 23 runs (183 atoms): 166 to 520 s each on 16 vCPUs (AMD EPYC).", "search of the dopant's sites with the learned potential PET-MAD (183 atoms): 705 s on 16 vCPUs (AMD EPYC).", "r²SCAN single point in our DFT code, 24 runs (183 atoms): 93 to 534 s each on 16 vCPUs (AMD EPYC).", "HSE06 single point in our DFT code, 12 runs (183 atoms): 321 to 487 s each on 32 vCPUs (AMD EPYC).", "r²SCAN relaxation in our DFT code, 5 runs (366 atoms): 145 to 314 s each on 32 vCPUs (AMD EPYC).", "r²SCAN single point in our DFT code, 4 runs (366 atoms): 187 to 469 s each on 32 vCPUs (AMD EPYC).", "r²SCAN band edges of a bulk crystal in our DFT code, 2 runs (2 atoms): 5 s each on 16 vCPUs (AMD EPYC).", "HSE06 band edges of a bulk crystal in our DFT code (2 atoms): 7 s on 16 vCPUs (AMD EPYC)."]}